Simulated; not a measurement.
{"material": "amorphous Ge₂₇Te₇₃", "family": "selector and phase-change alloys", "design": {"base": "Te", "second": "Ge", "second_percent": 27, "third": null, "third_percent": 0, "fourth": null, "fourth_percent": 0}, "nominal_atomic_percent": {"Ge": 27.0, "Te": 73.0}, "method": "One cell of this glass, which learned potentials quenched from the melt and DFT then relaxed. One cell's values scatter about the glass's. The melts were cooled under a load, which was chosen to bring six trial glasses near their measured densities. So fast a quench leaves more disorder than a real glass has, and the composition may really crystallise or unmix. VASP then calculated the cells in r²SCAN+rVV10 at one k-point, without spin. A cell counts as relaxed if no force is over 0.15 eV/Å. A learned potential proposes how the ions follow a strain or a field, and directions in which it slides are pinned. That can leave one cell's modulus a fifth too high. The moduli are Voigt's averages, an upper bound. Neighbours are counted within 0.4 Å of the sum of their covalent radii but not across four-membered rings, and their means are over the atoms. The mean bond length averages each kind of bond's median. The formation energy is from the elements' crystals and molecules, whose runs had their own cutoff and k-meshes, with no correction. The electrons' responses are plain r²SCAN's. The spectrum is of independent electrons on a finer mesh, with the empty bands raised by HSE06's shift. Tauc's line is fitted where α is 100,000 to 400,000 per cm. The index is at 1550 nm, from that spectrum alone. The index leaves out the defects' absorption, below the Tauc gap or under 0.25 eV in r²SCAN. A nearly gapless cell's index can be a fifth from the others'.", "check_against_measurements": {"summary": "Against measurements on chalcogenide films and glasses, this method's mean error, and its root-mean-square error in a change, were: density 3% low and 4% (32 cases, and 1 with no value); Young's modulus 14% low and 20% (32 cases); index 7% high and 11% (18 cases); dielectric constant κ 4% high and 24% (8 cases, and 2 with no value); Tauc gap 22% low and 29% (27 cases). Over amorphous materials of all sorts, they were 1% high and 2% for 50 bond lengths, and 1% high and 13% for 53 coordination numbers. Between like materials the Tauc gap did no better than predicting no change. There were too few cases to judge dielectric constant κ. No formation energy or thermal conductivity was compared.", "properties": {"density": {"bar": "met", "least_change_taken_as_resolved": "10%"}, "Young's modulus": {"bar": "missed, with an error in a change of 20%, against a bar of 13% and 44% for predicting no change", "least_change_taken_as_resolved": "22%"}, "refractive index": {"bar": "missed, with an error in a change of 11%, against a bar of 3.5% and 22% for predicting no change", "least_change_taken_as_resolved": "13%"}, "mean bond length": {"bar": "missed, with an error in a change of 2.7% among films, against a bar of 2% and 22% for predicting no change", "least_change_taken_as_resolved": "4%"}, "mean coordination number": {"bar": "missed, with an error in a change of 13% (15% among films), against a bar of 10% and 69% for predicting no change", "least_change_taken_as_resolved": "17%"}}, "failed": {"Tauc gap, between like materials": "an error in a change of 29%, against a bar of 9% and 24% for predicting no change"}}, "atoms_in_the_cell": {"Ge": 27, "Te": 73}, "density_g_per_cm3": 5.37, "youngs_modulus_gpa": 19.356, "mean_coordination": 2.64, "mean_bond_length_angstrom": 2.69, "formation_energy_ev_per_atom": 0.075, "bulk_modulus_gpa": 16.302, "shear_modulus_gpa": 7.433, "failures": [], "structure_from_the_learned_potential": {"cubic_cell_side_angstrom": 15.131, "positions_angstrom": {"Ge": [[12.428, 8.718, 9.076], [14.907, 14.236, 1.986], [0.306, 4.464, 10.747], [0.619, 1.319, 14.539], [10.846, 1.682, 10.083], [2.149, 1.215, 11.189], [4.716, 13.382, 12.01], [13.998, 10.389, 11.965], [4.945, 3.613, 5.104], [2.228, 8.965, 0.113], [3.546, 5.358, 14.318], [2.675, 11.958, 12.611], [3.13, 13.383, 8.112], [7.211, 5.939, 12.828], [14.508, 5.82, 7.412], [6.888, 11.455, 14.541], [12.85, 11.251, 8.851], [9.176, 14.555, 1.452], [1.337, 11.9, 4.389], [3.116, 6.117, 2.862], [14.396, 5.097, 14.309], [5.738, 11.315, 9.123], [12.431, 10.478, 14.904], [1.267, 14.258, 5.208], [9.763, 14.133, 7.992], [14.189, 5.848, 3.393], [9.838, 8.707, 6.456]], "Te": [[0.873, 14.621, 12.605], [10.861, 12.765, 9.982], [4.559, 4.169, 10.535], [5.901, 13.026, 7.139], [14.118, 3.031, 12.782], [1.902, 5.514, 7.985], [3.661, 11.191, 3.636], [4.496, 6.175, 5.07], [0.992, 7.565, 3.396], [12.53, 14.876, 10.771], [0.572, 2.193, 9.387], [11.909, 7.152, 3.101], [10.545, 3.438, 12.003], [4.725, 6.593, 11.972], [11.945, 2.812, 7.948], [7.778, 3.821, 11.354], [12.119, 6.244, 13.902], [14.554, 11.716, 2.633], [13.329, 12.238, 6.501], [5.849, 5.567, 8.156], [3.332, 2.755, 12.927], [7.895, 0.398, 13.313], [8.847, 7.87, 12.273], [2.745, 8.063, 8.656], [8.488, 0.745, 9.42], [14.047, 4.164, 5.411], [9.267, 13.214, 14.314], [14.783, 12.183, 10.271], [3.207, 12.385, 0.251], [7.112, 5.732, 2.442], [10.42, 11.183, 1.419], [6.955, 12.262, 11.218], [8.558, 12.403, 6.484], [3.547, 9.476, 6.081], [8.863, 0.713, 5.076], [7.088, 11.439, 2.219], [11.368, 2.645, 2.678], [6.86, 3.34, 6.883], [4.216, 0.037, 10.001], [5.477, 14.474, 14.271], [2.669, 3.647, 2.005], [3.686, 0.066, 5.181], [8.458, 9.071, 14.741], [11.425, 10.331, 12.503], [0.512, 14.219, 7.698], [9.395, 3.347, 4.502], [1.286, 6.727, 13.585], [6.798, 14.181, 2.504], [4.196, 9.778, 13.487], [14.62, 0.603, 4.081], [11.298, 10.542, 5.244], [7.45, 8.636, 5.42], [2.286, 14.749, 1.41], [7.802, 4.73, 15.09], [13.013, 5.117, 9.499], [13.479, 8.147, 6.543], [4.363, 7.504, 1.015], [5.394, 2.85, 2.652], [2.838, 2.508, 6.169], [3.188, 11.154, 9.706], [0.91, 10.408, 6.495], [6.559, 8.881, 8.646], [9.618, 1.842, 0.656], [11.07, 13.491, 2.868], [11.362, 0.3, 6.37], [9.4, 8.943, 9.038], [11.131, 6.419, 6.049], [8.46, 8.22, 2.818], [14.672, 4.004, 1.559], [13.407, 0.076, 0.182], [14.498, 8.193, 10.659], [13.175, 8.02, 0.626], [14.936, 11.123, 14.261]]}}, "structure_relaxed_by_dft": {"cubic_cell_side_angstrom": 15.164, "positions_angstrom": {"Ge": [[12.372, 8.784, 9.046], [14.856, 14.189, 1.914], [0.187, 4.515, 10.8], [0.448, 1.338, 14.538], [10.818, 1.661, 10.065], [2.101, 1.334, 11.21], [4.667, 13.531, 12.069], [14.016, 10.426, 11.909], [5.057, 3.619, 5.26], [2.267, 8.911, 0.241], [3.551, 5.436, 14.307], [2.682, 12.007, 12.778], [3.117, 13.502, 8.168], [7.256, 5.962, 12.922], [14.496, 5.752, 7.423], [6.945, 11.412, 14.501], [12.855, 11.276, 8.785], [9.235, 14.61, 1.349], [1.348, 11.818, 4.33], [3.213, 6.088, 2.951], [14.483, 5.121, 14.381], [5.625, 11.427, 9.087], [12.719, 10.798, 15.053], [1.339, 14.23, 5.104], [9.656, 14.084, 7.997], [14.317, 5.803, 3.373], [9.856, 8.783, 6.549]], "Te": [[0.868, 14.697, 12.579], [10.841, 12.738, 9.964], [4.512, 4.262, 10.472], [5.709, 13.082, 6.998], [13.989, 3.061, 12.867], [1.822, 5.544, 8.239], [3.555, 10.848, 3.525], [4.404, 6.149, 5.289], [1.076, 7.539, 3.457], [12.494, 14.859, 10.754], [0.483, 2.256, 9.393], [12.073, 7.161, 3.031], [10.507, 3.4, 12.033], [4.764, 6.617, 11.994], [11.95, 2.744, 7.908], [7.715, 3.726, 11.554], [12.272, 6.422, 14.044], [14.548, 11.676, 2.622], [13.321, 12.237, 6.434], [6.051, 5.61, 8.292], [3.213, 2.879, 12.987], [7.955, 0.43, 13.313], [8.942, 7.853, 12.339], [2.52, 8.171, 8.741], [8.457, 0.694, 9.436], [14.062, 4.114, 5.386], [9.335, 13.23, 14.277], [14.791, 12.218, 10.192], [3.286, 12.468, 0.286], [7.277, 5.763, 2.575], [10.475, 11.246, 1.435], [6.859, 12.369, 11.182], [8.415, 12.388, 6.502], [3.502, 9.368, 6.116], [8.879, 0.751, 5.071], [7.139, 11.436, 2.145], [11.464, 2.555, 2.598], [7.023, 3.383, 6.989], [4.158, 0.142, 10.029], [5.53, 14.563, 14.339], [2.83, 3.596, 2.097], [3.747, 0.061, 4.937], [8.453, 9.057, 14.801], [11.541, 10.486, 12.705], [0.606, 14.359, 7.618], [9.511, 3.321, 4.426], [1.279, 6.807, 13.598], [6.868, 14.188, 2.409], [4.119, 9.758, 13.533], [14.641, 0.532, 4.037], [11.304, 10.601, 5.204], [7.48, 8.598, 5.478], [2.188, 14.792, 1.349], [7.85, 4.763, 0.064], [12.909, 5.072, 9.465], [13.465, 8.103, 6.552], [4.471, 7.465, 1.058], [5.549, 2.93, 2.784], [3.005, 2.328, 6.319], [3.051, 11.297, 9.696], [0.892, 10.378, 6.501], [6.525, 9.007, 8.678], [9.706, 1.849, 0.519], [11.09, 13.548, 2.847], [11.324, 0.18, 6.41], [9.396, 9.016, 9.117], [11.124, 6.483, 6.132], [8.616, 8.254, 2.907], [14.894, 3.955, 1.551], [13.329, 15.097, 0.082], [14.331, 8.138, 10.711], [13.38, 8.172, 0.698], [0.166, 11.138, 14.025]]}}, "run_times": ["melt and quench on a learned NEP in LAMMPS, and an anneal on PET-MAD-S 1.6, 6 runs (100 atoms): 964 to 1,213 s each on 4 vCPUs (AMD EPYC).", "r²SCAN+rVV10 relaxation in VASP, 6 runs (100 atoms): 458 to 2,765 s each on 16 vCPUs (AMD EPYC, Intel Xeon).", "r²SCAN response to a field in VASP, 2 runs (100 atoms): 1,487 to 1,848 s each on 16 vCPUs (Intel Xeon).", "r²SCAN+rVV10 force constants in VASP, 2 runs (100 atoms): 672 to 897 s each on 16 vCPUs (AMD EPYC).", "r²SCAN+rVV10 elastic constants in VASP, 5 runs (100 atoms): 918 to 1,917 s each on 16 vCPUs (AMD EPYC, Intel Xeon).", "HSE06 levels in VASP, 4 runs (100 atoms): 189 to 236 s each on 16 vCPUs (AMD EPYC, Intel Xeon).", "r²SCAN optical spectrum in VASP, 4 runs (100 atoms): 505 to 1,231 s each on 16 vCPUs (AMD EPYC, Intel Xeon).", "r²SCAN response to a field in VASP, with no result, 2 runs: 80 to 84 s each on 16 vCPUs (AMD EPYC, Intel Xeon).", "r²SCAN+rVV10 elastic constants in VASP, with no result: 212 s on 16 vCPUs (Intel Xeon)."]}